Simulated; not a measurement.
{"formula": "C8H4ClNO2", "space_group": "Pna2_1", "property": "effective masses", "method": {"name": "r²SCAN+rVV10 without spin–orbit coupling or phonons, as the bare bands' conductivity masses, averaged over each edge's carriers at 300 K", "program": "The DFT code and BoltzTraP2 26.3.1"}, "notes": ["A carrier's mass is the harmonic mean over directions.", "The distance to the next band is the least at one k-point, among the states within 0.1 eV of the edge.", "Values are capped at 50 mₑ. A heavier mass is only rough, and the interpolation's noise can make it far too light.", "Coordinates of k are in the reciprocal axes of the conventional cell."], "caution": "Some of these results are doubtful; see the notes after them.", "structure": {"cell": {"a": 24.754, "b": 5.541, "c": 4.966}, "sites": [["C", "4a", 0.036, 0.1874, 0.0047], ["C", "4a", 0.0744, 0.9632, 1], ["C", "4a", 0.0957, 0.2308, 0.6609], ["C", "4a", 0.1113, 0.0104, 0.776], ["C", "4a", 0.1233, 0.3276, 0.444], ["C", "4a", 0.1542, 0.8784, 0.6737], ["C", "4a", 0.1667, 0.1957, 0.3416], ["C", "4a", 0.1811, -0.0262, 0.4523], ["H", "4a", 0.0329, 0.4881, 0.7441], ["H", "4a", 0.1116, 0.4978, 0.3537], ["H", "4a", 0.1663, 0.708, 0.7621], ["H", "4a", 0.1894, 0.2652, 0.1724], ["O", "4a", 0.0008, 0.2258, 0.1708], ["O", "4a", 0.0717, 0.7969, 0.1563], ["N", "4a", 0.0515, 0.3294, 0.7968], ["Cl", "4a", 0.233, 0.811, 0.3013]], "relaxed_in": "r²SCAN+rVV10", "starting_structure": "a measured one from the Crystallography Open Database"}, "values": {"electron_mass_mₑ": 2.6, "electron_masses_by_direction_mₑ": {"along c": 1.0, "along b": 5.2, "along a": "over 50"}, "electron_density_of_states_mass_mₑ": 5.2, "effective_density_of_conduction_states_at_300_K_per_cm3": 2.9e+20, "conduction_bottom_at": "near k = (0.5, 0.5, 0.45)", "distance_to_the_next_conduction_band_eV": 0.0, "hole_mass_mₑ": 16, "hole_masses_by_direction_mₑ": {"along c": 6.7, "along b": 30, "along a": "over 50"}, "hole_density_of_states_mass_mₑ": 18, "effective_density_of_valence_states_at_300_K_per_cm3": 1.9e+21, "valence_top_at": "near k = (0.5, 0.5, 0.45)", "distance_to_the_next_valence_band_eV": 0.0}, "ground_state": {"method": "r²SCAN+rVV10", "program": "dft", "energy_above_hull_meV_per_atom": 297, "magnetic_order": "none"}, "notes_on_the_results": {"notes": ["Electrons, whose edge lies at a point near k = (0.5, 0.5, 0.45): 1.03 mₑ along c, 5.22 along b and 110 along a, with a harmonic mean of 2.56. Their density-of-states mass, with all bands and valleys, is 5.17 mₑ. At the edge's own wavevector, the next band lies 0.01 eV higher. Among the states within 0.1 eV of the edge, that vertical distance falls to zero.", "Holes, whose edge lies at a point near k = (0.5, 0.5, 0.45): 6.72 mₑ along c, 29.8 along b and 250 along a, with a harmonic mean of 16.1. Their density-of-states mass, with all bands and valleys, is 17.6 mₑ. Two bands meet at the edge, to within 5 meV.", "The remaining notes are on the crystal's structure and ground state.", "The crystal's relaxation moved far from the starting structure.", "Its volume ends 7% smaller than in the measured structure from which it began. The calculation leaves out thermal and zero-point expansion.", "In our tests on crystals of molecules, so narrow a gap in r²SCAN+rVV10 was typically 25 to 40% narrower than HSE06's, which may itself be too narrow."], "on_the_method": {"known_error": "We have no test on crystals of molecules or on bands as narrow as its holes', whose masses depend strongly on the functional, and whose real carriers often hop as small polarons."}}, "run_times": {"this_property": ["r²SCAN+rVV10 single point with band energies, 7 runs (64 atoms, 18 k-points): from 15 s (bands at 2 k-points) to 7.8 min (bands at 320 k-points) on 16 vCPUs (Intel Xeon), summing to 16 min.", "BoltzTraP2, band interpolation and Boltzmann transport (64 atoms, 12 bands, 413 irreducible k-points): 8 s on 4 vCPUs (AMD EPYC).", "Together these used 4.3 vCPU-hours."]}}